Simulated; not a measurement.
{"what": "Modifying a surface, as before an etch: added O, on bare Ta(110)", "coverage": "24 O atoms in the cell, which is 26.1 per nm², or 2 for each (1×1) cell of the unreconstructed face", "series": "The coverage changes, through 1, 3, 4, 6, 9, 12, 18 and 24 in the cell.", "method": "Plane-wave PAW DFT in our DFT code, with a smooth cutoff centred on 570 eV, a shifted 3×4 mesh, a dipole correction, and Gaussian smearing of 0.2 eV, extrapolated to zero. Slabs and gases were relaxed in r²SCAN+rVV10. RPBE and rev-vdW-DF2 are single points on the r²SCAN+rVV10 structures and lattice, and of those only rev-vdW-DF2 has dispersion. The cell keeps the untreated lattice, so a modified layer can be strained. Energies have no zero-point, thermal or spin–orbit terms, and none is a barrier. Each slab's energy had a search for lower electronic states, spin-polarised ones included. Each gas is the lowest of a few shapes, in each functional's own lowest spin, which needn't be the measured ground state.", "starting_surface": "Ta₆₀, over 92.0 Å². The slab was cut from the bulk crystal, with 5 atomic layers. The lowest 2 are held at the bulk's places.", "search": "Basin hopping with short anneals, on the learned potentials PET-MAD-XS and PET-MAD-S (1.6), which have no spin, tried 23,010 structures, with the added atoms on the surface, in its bonds and beneath it. From the lowest, 400 more were tried on another learned potential. The lowest structures on like materials were also tried here, first on a learned potential. The structure shown was missed by this coverage's own search, and made from the lowest on a material with other elements of the same groups. The surface's own atoms could move, but none was added or lost. A structure didn't count if a molecule had come off, if two like added atoms had bonded, if one lay among the held atoms, or if it stood over 6 Å above the starting top. DFT calculated 21 of them and relaxed 6, with PET-MAD-S choosing the optimiser's steps. DFT ranked them without spin, apart from the few that had a search for lower states, and then tried 15 of the others again with spin. The lowest in this cell needn't be the real surface's form, nor one that it can reach.", "known_errors": "This kind's check against measurements passed for structures, and missed for energies and levels. In r²SCAN+rVV10, 25 bond lengths of adatoms on metals, Si and Ge were off by a mean 1.3% (0.03 Å), and the commonest site was right in all 30 layers, though for I on Ni(100) the lowest structure was a rebuilt one, and not the measured overlayer. It overbound H, O, Cl and I on metals by a mean 12% of the bond to the free atom (0.41 eV in 14 cases, against a mark of 8%), and by 28% in the four with a halogen. On those 14, rev-vdW-DF2 erred by 12% and RPBE by 5%. They take the lowest calculated coverage, which can be below the measured one. In r²SCAN+rVV10, eight changes of a work function, ionisation energy or electron affinity were off by a mean 38% (0.51 eV, against a mark of 25%), and 11 of 12 measured signs were right. The largest error was 87% (2.6 eV), for O on diamond, where the search found a rebuilt layer that the real surface needn't have. Against nine measured enthalpies of reactions among main-group gases, the bare electronic energies were off by a mean 2% (0.16 eV) in r²SCAN+rVV10, 8% in RPBE, 5% in rev-vdW-DF2 and 2% in HSE06. Against four of tungsten's fluorides, which also lack spin–orbit coupling, r²SCAN+rVV10 overbound by a mean 7% (0.9 eV). Removal energies haven't been checked against measurements, and aren't etch rates. They can jump by several eV between coverages, with how well the hole heals. Of about 1,600 whose remaining atoms another calculation also reached, a fifth were over 10% lower with the rest in its lowest known form. RPBE's removal energies can be far below the others'. In one test each on Si, TiN and HfO₂, relaxing the slabs in RPBE at its own volume raised them by 1, 5 and 19% (up to 0.65 eV), which closed under a fifth of that difference. A second search, twice as hard and from another seed, ended over 0.05 eV a cell above or below the first in 3 of 78 plain overlayers, and in 33 of 76 rebuilt layers. Those 33 differed by a median 3% of the mean reaction energy (0.04 eV), and four by over 10%. On the same structures and one k-point, VASP differed from our DFT code by a mean 0.7% in both 173 reaction energies (0.01 eV) and 100 removal energies (0.03 eV). Lower structures can still have been missed. A rebuilt layer's shift of levels depends on the structure that its search ended in, which all the methods share. In 76 such layers a second search moved it by a mean 22% (0.24 eV) in r²SCAN+rVV10, and by up to 2 eV, with a change of sign. It moved 78 plain overlayers' shifts by a mean 4%, and seven of those by 0.05 to 0.5 eV.", "lowest_structure_in_r²SCAN+rVV10": "Back bonds broken in the cell: 12. Added atoms that lie beneath a neighbour: 12. Atoms other than H, N, O, S and halogens that lie over 1.2 Å from the starting places that they best match: 18 Ta (up to 1.7 Å). With so many moved, another matching of the atoms could give far fewer broken and new bonds. New bonds among the surface's own atoms: 12 Ta–Ta.", "reaction_energies_eV (negative is downhill)": [{"reaction": "1/2 O₂(g) → O(surface)", "mean_from_the_starting_surface": {"r²SCAN+rVV10": -4.63, "RPBE": -3.72, "rev-vdW-DF2": -4.37}, "methods_on_its_sign": "they agree", "mean_from_18_to_24_in_the_cell": {"r²SCAN+rVV10": -3.86, "RPBE": -2.85, "rev-vdW-DF2": -3.64}}, {"reaction": "O(g) → O(surface)", "mean_from_the_starting_surface": {"r²SCAN+rVV10": -7.47, "RPBE": -6.61, "rev-vdW-DF2": -7.45}, "methods_on_its_sign": "they agree"}, {"reaction": "H₂O(g) → O(surface) + H₂(g)", "mean_from_the_starting_surface": {"r²SCAN+rVV10": -2.15, "RPBE": -1.35, "rev-vdW-DF2": -1.95}, "methods_on_its_sign": "they agree"}], "taking_off_an_atom": {"about": "The energy to take one atom of the surface into the gas, alone or with ligands from within 5 Å. PET-MAD-S ranked up to 12 unlike atoms that have enough within that reach, mostly with only their own and the nearest others, and DFT relaxed what the easiest of those left behind. That had no further search, so each value is an upper bound on its reaction's energy in this cell. A lone atom was taken from a modified site. Bonds and moves are net changes, since a like atom can drop into the hole. Only these products were tried.", "from_this_surface": [{"leaves_as": "Ta(g)", "its_unpaired_electrons_in_r²SCAN+rVV10": 3, "energy_eV": {"r²SCAN+rVV10": 9.34, "RPBE": 7.52, "rev-vdW-DF2": 9.09}, "methods_on_the_sign": "they agree", "bonds_cut": {"Ta–O": 5, "Ta–Ta": 5}, "net_bonds_gained_by_the_rest": {"Ta–O": -3}, "atoms_tried": 2, "largest_move_of_the_rest_Å": 0.6}, {"leaves_as": "TaO₂(g)", "its_unpaired_electrons_in_r²SCAN+rVV10": 1, "energy_eV": {"r²SCAN+rVV10": 10.51, "RPBE": 7.78, "rev-vdW-DF2": 9.69}, "methods_on_the_sign": "they agree", "bonds_cut": {"Ta–Ta": 5, "Ta–O": 7}, "its_ligands": "It had 2 of its 2 ligands already.", "atoms_tried": 2, "largest_move_of_the_rest_Å": 0.18, "doubts": ["Some of these results are doubtful; see the notes after them."], "with_the_rest_in_its_lowest_known_form": {"about": "Another calculation reached a lower structure of the remaining atoms, by taking TaO₂ off the surface with added O (24 in the cell), in another structure of that surface. Getting there from this one may take several hops, which weren't calculated.", "energy_eV": {"r²SCAN+rVV10": 6.94, "RPBE": 0.45, "rev-vdW-DF2": 5.62}}, "notes_on_the_results": {"doubts": ["It's magnetic in r²SCAN+rVV10 (1.5 μB over all atoms) but hardly or not at all in rev-vdW-DF2, so that may be r²SCAN's known excess of magnetism."]}}], "from_the_starting_surface": [{"leaves_as": "Ta(g)", "its_unpaired_electrons_in_r²SCAN+rVV10": 3, "energy_eV": {"r²SCAN+rVV10": 9.87, "RPBE": 8.85, "rev-vdW-DF2": 9.7}, "methods_on_the_sign": "they agree", "bonds_cut": {"Ta–Ta": 6}, "atoms_tried": 2, "largest_move_of_the_rest_Å": 0.15}]}, "the_modified_layer": {"about": "All in r²SCAN+rVV10, as means over each group. For the surface's own atoms, two numbers are the values before and after the modification. Bonds are judged by distance. A back bond joins two of the starting surface's atoms, other than H and terminal groups, and counts as broken once it's 25% longer or another atom has gone into it. ICOHP (more negative for a stronger covalent bond, and not a bond energy) and the bond order ICOBI come from our DFT code's own, still provisional projection, and compare only between bonds of the same elements. Bader's charges are left out where their basins are in doubt. Löwdin's depend on the projection, and show only trends.", "added_atoms": [{"atoms": "6 O, bonded to 4 Ta", "height_over_those_Å": 0.63, "Bader_charge_e": -1.31, "Löwdin_charge_e": -0.7, "O–Ta": {"length_Å": 2.16, "range_Å": [2.07, 2.27], "ICOHP_eV": -3.52, "ICOBI": 0.4}}, {"atoms": "6 O, bonded to 6 Ta, with at least one of those over 0.6 Å above it", "height_over_those_Å": 0.02, "Bader_charge_e": -1.35, "Löwdin_charge_e": -0.68, "O–Ta": {"length_Å": 2.281, "range_Å": [2.21, 2.34], "ICOHP_eV": -2.44, "ICOBI": 0.28}}, {"atoms": "6 O, bonded to 3 Ta", "height_over_those_Å": 1.13, "Bader_charge_e": -1.22, "Löwdin_charge_e": -0.6, "O–Ta": {"length_Å": 2.052, "range_Å": [1.99, 2.11], "ICOHP_eV": -4.84, "ICOBI": 0.61}}, {"atoms": "6 O, bonded to 5 Ta, with at least one of those over 0.6 Å above it", "height_over_those_Å": 0.2, "Bader_charge_e": -1.37, "Löwdin_charge_e": -0.64, "O–Ta": {"length_Å": 2.161, "range_Å": [2.13, 2.2], "ICOHP_eV": -3.16, "ICOBI": 0.35}}], "lowest_and_highest_added_atom_over_the_starting_top_Å": [-3.27, 2.0], "mean_distance_to_the_nearest_like_added_atom_Å": {"O": 2.72}, "the_surface's_atoms": [{"atoms": "6 Ta, bonded to 1 O of the added atoms", "rise_Å": 0.11, "Bader_charge_e": [0.04, 0.44], "change_of_Löwdin_charge_e": 0.17, "back_bonds_an_atom": {"before": 8.0, "kept": 8.0}, "kept_back_bonds": {"to": "Ta", "length_Å": [2.849, 2.916], "ICOHP_eV": [-2.05, -1.88], "ICOBI": [0.423, 0.415]}}, {"atoms": "6 Ta, bonded to 2 O of the added atoms", "rise_Å": -0.07, "Bader_charge_e": [0.04, 0.33], "change_of_Löwdin_charge_e": 0.19, "back_bonds_an_atom": {"before": 8.0, "kept": 7.0, "broken": 1.0, "new": {"Ta": 1.0}}, "kept_back_bonds": {"to": "Ta", "length_Å": [2.849, 2.848], "ICOHP_eV": [-2.06, -1.94], "ICOBI": [0.424, 0.41]}}, {"atoms": "12 Ta, bonded to 3 O of the added atoms", "rise_Å": 0.41, "Bader_charge_e": [0.11, 0.7], "change_of_Löwdin_charge_e": 0.33, "back_bonds_an_atom": {"before": 8.0, "kept": 7.0, "broken": 1.0, "new": {"Ta": 2.5}}, "kept_back_bonds": {"to": "Ta", "length_Å": [2.835, 2.983], "ICOHP_eV": [-2.09, -1.46], "ICOBI": [0.442, 0.335]}}, {"atoms": "6 Ta, bonded to 4 O of the added atoms", "rise_Å": 0.42, "Bader_charge_e": [-0.12, 1.23], "change_of_Löwdin_charge_e": 0.67, "back_bonds_an_atom": {"before": 6.0, "kept": 6.0, "new": {"Ta": 2.0}}, "kept_back_bonds": {"to": "Ta", "length_Å": [2.825, 2.935], "ICOHP_eV": [-2.38, -1.51], "ICOBI": [0.576, 0.357]}}, {"atoms": "6 Ta, bonded to 5 O of the added atoms", "rise_Å": 1.1, "Bader_charge_e": [-0.12, 1.73], "change_of_Löwdin_charge_e": 1.01, "back_bonds_an_atom": {"before": 6.0, "kept": 5.0, "broken": 1.0, "new": {"Ta": 2.0}}, "kept_back_bonds": {"to": "Ta", "length_Å": [2.836, 2.983], "ICOHP_eV": [-2.39, -0.95], "ICOBI": [0.574, 0.217]}}], "broken_back_bonds_in_the_cell": 12}, "levels_eV": {"work_function_before_and_after": {"r²SCAN+rVV10": [4.94, 4.45], "RPBE": [4.63, 4.15], "rev-vdW-DF2": [4.93, 4.64]}, "its_change": {"r²SCAN+rVV10": -0.49, "RPBE": -0.48, "rev-vdW-DF2": -0.29}}, "other_structures": {"others_that_r²SCAN+rVV10_relaxed_to_within_0.01_to_0.2_eV_a_cell": 0, "some_with_other_sites_or_bonds (which needn't be the next lowest)": [{"r²SCAN+rVV10_energy_above_this_one_eV_a_cell": 0.27, "added_atoms": "6 O bonded to 4 Ta, with at least one of those over 0.6 Å above it; 5 O bonded to 3 Ta, with at least one of those over 0.6 Å above it; 4 O bonded to 2 Ta; 4 O bonded to 3 Ta; 2 O bonded to 2 Ta, with at least one of those over 0.6 Å above it; 2 O bonded to 5 Ta, with at least one of those over 0.6 Å above it; 1 O bonded to 1 Ta. Broken bonds of the surface's own: 18."}, {"r²SCAN+rVV10_energy_above_this_one_eV_a_cell": 0.42, "added_atoms": "6 O bonded to 2 Ta; 6 O bonded to 4 Ta, with at least one of those over 0.6 Å above it; 5 O bonded to 3 Ta, with at least one of those over 0.6 Å above it; 3 O bonded to 3 Ta; 2 O bonded to 5 Ta, with at least one of those over 0.6 Å above it; 1 O bonded to 1 Ta; 1 O bonded to 2 Ta, with at least one of those over 0.6 Å above it. Broken bonds of the surface's own: 21."}]}, "structure": {"about": "Relaxed in r²SCAN+rVV10, in Cartesian Å, and without its 24 deepest atoms.", "cell": [[10.924, 0.0, 0.0], [-3.972, 8.427, 0.0], [0.0, 0.0, 29.0]], "added": ["O 0.62 7.64 13.21", "O 3.10 6.24 13.21", "O 5.59 4.83 13.21", "O 8.07 3.43 13.21", "O 2.11 0.62 13.21", "O -0.37 2.02 13.21", "O 0.83 4.39 12.59", "O 3.31 2.98 12.59", "O 5.80 1.58 12.59", "O 8.28 0.17 12.59", "O -1.65 5.79 12.59", "O 6.79 7.20 12.59", "O 4.22 2.01 10.27", "O 6.70 0.60 10.27", "O 7.70 6.22 10.27", "O 5.21 7.63 10.27", "O -0.75 4.82 10.27", "O 1.74 3.41 10.27", "O 2.69 2.15 7.94", "O 3.68 7.76 7.94", "O 5.17 0.74 7.94", "O -2.28 4.96 7.94", "O 0.20 3.55 7.94", "O 6.16 6.36 7.94"], "others": ["Ta 4.85 6.53 12.30", "Ta 2.37 7.94 12.30", "Ta 7.33 5.13 12.30", "Ta 1.38 2.32 12.30", "Ta -1.11 3.72 12.30", "Ta 3.86 0.91 12.30", "Ta 2.66 4.93 11.62", "Ta 5.14 3.52 11.62", "Ta 7.63 2.12 11.62", "Ta -2.31 7.74 11.62", "Ta 10.11 0.72 11.62", "Ta 0.18 6.33 11.62", "Ta 3.05 6.88 9.77", "Ta 0.57 8.29 9.77", "Ta 5.53 5.48 9.77", "Ta -0.42 2.67 9.77", "Ta 8.02 4.07 9.77", "Ta 2.06 1.26 9.77", "Ta 5.99 2.43 9.01", "Ta 6.98 8.05 9.01", "Ta 8.47 1.03 9.01", "Ta 1.02 5.24 9.00", "Ta 3.50 3.84 9.00", "Ta -1.46 6.65 9.00", "Ta 7.53 3.47 6.75", "Ta 0.08 7.69 6.75", "Ta 2.56 6.28 6.75", "Ta 5.04 4.88 6.75", "Ta -0.92 2.07 6.75", "Ta 1.57 0.66 6.75", "Ta 6.85 0.79 6.57", "Ta -0.60 5.00 6.57", "Ta 1.89 3.60 6.57", "Ta 4.37 2.19 6.57", "Ta 5.36 7.81 6.57", "Ta 7.84 6.40 6.57"]}, "run_times": ["r²SCAN+rVV10 relaxation of the starting surface in our DFT code, with other functionals' single points (60 atoms): 2,063 s on 32 vCPUs (Intel Xeon).", "r²SCAN+rVV10 relaxations of a gas in our DFT code, with other functionals' single points, 6 runs (1 to 3 atoms): 29 to 800 s each on 8 vCPUs (AMD EPYC).", "relaxations with the treatment undone, on the learned potential PET-MAD-S (1.6): 15 s on 32 vCPUs (AMD EPYC 9755).", "r²SCAN+rVV10 relaxations of the surfaces that products leave behind, in our DFT code, with other functionals' single points (59 atoms): 3,716 s on 32 vCPUs (Intel Xeon).", "basin hopping on the learned potentials PET-MAD-XS and PET-MAD-S (1.6), 2 runs (84 atoms): 1,784 to 2,359 s each on 16 vCPUs (AMD EPYC).", "random changes to structures, with no calculation, 2 runs: 7 to 8 s each on 4 vCPUs (AMD EPYC).", "relaxations with a learned potential, and not DFT, 3 runs (84 atoms): 2 to 32 s each on one shared H100.", "r²SCAN+rVV10 relaxations of a coverage's candidates in our DFT code, with other functionals' single points, 2 runs (84 atoms): 4,855 to 9,178 s each on 32 vCPUs (AMD EPYC, AMD EPYC 9755).", "r²SCAN+rVV10 relaxations of a coverage's candidates in our DFT code, with other functionals' single points (84 atoms): 10,654 s on 60 vCPUs (AMD EPYC).", "r²SCAN+rVV10 relaxations of the surfaces that products leave behind, in our DFT code, with other functionals' single points (81 atoms): 9,122 s on 60 vCPUs (AMD EPYC)."]}